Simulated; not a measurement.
{"formula": "Rb3PbCr2Cl9", "space_group": "C2", "property": "band gap", "method": {"name": "HSE06, without phonons or spin–orbit coupling, but for the values that name the coupling", "program": "dft", "known_error": "In our tests on 44 magnetic insulators of 3d metals, HSE06 missed the measured gap, mostly an edge of absorption, by 0.7 eV on average, and was usually too wide."}, "notes": ["The least direct gap is taken within one spin.", "HSE06's band edges were sought on its k-mesh, at points where the ground state's bands lie at or near their edges, and where its own levels pointed to a narrower gap. So a place that symmetry doesn't fix is usually taken from those bands, and is only rough.", "That is with the moments along c, and is only an estimate, since a magnet's band edges may be other states in the two methods.", "Coordinates of k are in the reciprocal axes of the conventional cell.", "The remaining notes are on the crystal's structure and ground state.", "r²SCAN+U+rVV10 can choose the wrong magnetic order, or give one to a crystal that really has none.", "With a U, an order of the d orbitals can distort a crystal far more than it really does."], "caution": "The crystal's structure or ground state is in some doubt; see the notes after the results.", "structure": {"cell": {"a": 12.347, "b": 7.498, "c": 9.006, "beta": 91.69}, "sites": [["Rb", "2a", 0, 0, 0], ["Rb", "4c", 0.1602, 0.5195, 0.6634], ["Pb", "2b", 0, 0.0253, 0.5], ["Cr", "4c", 0.1648, 0.5129, 0.1489], ["Cl", "2a", 0, 0.4426, 0], ["Cl", "4c", 0.0745, 0.766, 0.3151], ["Cl", "4c", 0.1122, 0.2999, 0.3333], ["Cl", "4c", 0.1711, 0.0725, 0.7085], ["Cl", "4c", 0.2212, 0.7286, 0.9745]], "relaxed_in": "r²SCAN+U+rVV10 (U = 1 eV on Cr)", "starting_structure": "a calculated one from the Alexandria database"}, "values": {"band_gap_eV": 2.44, "gap_type": "indirect", "valence_top_at": "zone-boundary point k = (1, 0, −0.5)", "conduction_bottom_at": "near k = (0, 0.67, 0.5)", "least_direct_gap_eV": 2.51, "least_direct_gap_at": "zone-boundary point k = (1, 0, −0.5)", "band_gap_with_spin_orbit_eV": 2.38, "sizes_of_the_largest_moments_within_atomic_spheres_μB": {"Cr": 3.44}}, "ground_state": {"method": "r²SCAN+U+rVV10", "program": "dft", "energy_above_hull_meV_per_atom": 34, "band_gap_eV": 0.96, "band_gap_with_spin_orbit_eV": 0.9, "magnetic_order": "ferromagnetic"}, "notes_on_the_results": {"notes": ["At their nearest, the two edges' k-points lie 0.28 Å⁻¹ apart.", "Both edges belong to the majority spin.", "The gap with spin–orbit coupling is HSE06's, less the 0.06 eV that the coupling takes from the gap in r²SCAN+U+rVV10 on this structure.", "The remaining notes are on the crystal's structure and ground state.", "The crystal's relaxation moved far from the starting structure.", "The crystal's relaxation began in space group P-3m1 with 15 atoms in the primitive cell, and didn't keep that symmetry.", "The gap depends on the magnetic order: on the k-points of the final runs in r²SCAN+U+rVV10, an order with opposed spins at +2.6 meV per Cr has a gap about 0.4 eV wider than the given order's."]}, "run_times": {"this_property": ["HSE06 single point with band energies (15 atoms, 18 k-points, bands at 5 k-points, spin-polarised): 53 s on 16 vCPUs (Intel Xeon)."]}}